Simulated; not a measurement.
{"formula": "CaAgSn", "space_group": "Imm2", "property": "electric field gradients and quadrupole couplings", "method": {"name": "r²SCAN", "program": "dft", "known_error": "In our tests on 74 crystals, 83 quadrupole couplings of various elements lay typically 10% from the measured ones, and within 25% four times in five, though small ones can be far off."}, "notes": ["The gradients are for atoms at rest. Vzz is the tensor's principal value of largest size. A coupling is the size of eQVzz/h, for the isotope's tabulated quadrupole moment Q (Stone, IAEA, INDC(NDS)-0833, 2021). A site's number counts its element's sites in the structure's order.", "Spin–orbit coupling is left out, which can move the gradients at and beside Sn. In our tests it moved some heavy elements' by next to nothing, and Bi's in Bi₂Se₃ by over half."], "caution": "Some of these results are doubtful; see the notes after them.", "structure": {"cell": {"a": 4.805, "b": 22.199, "c": 8.311}, "sites": [["Ca", "2a", 0, 0, 0], ["Ca", "2b", 0, 0.5, 0.0282], ["Ca", "4d", 0, 0.1656, 0.0328], ["Ca", "4d", 0, 0.3343, 0.9948], ["Ag", "4d", 0, 0.08, 0.3469], ["Ag", "4d", 0, 0.2432, 0.6796], ["Ag", "4d", 0, 0.3966, 0.3442], ["Sn", "4d", 0, 0.0761, 0.6815], ["Sn", "4d", 0, 0.2593, 0.3476], ["Sn", "4d", 0, 0.4307, 0.6759]], "relaxed_in": "r²SCAN", "starting_structure": "a calculated one from the Alexandria database"}, "values": {"sites": {"Ca1": {"Vzz_1e21_V_per_m2": -0.6, "asymmetry": 0.28, "Vzz_axis": "along c", "isotope": "43Ca", "quadrupole_coupling_size_MHz": 0.594, "highest_NQR_line_MHz": 0.126}, "Ca2": {"Vzz_1e21_V_per_m2": -0.57, "asymmetry": 0.63, "Vzz_axis": "along a", "isotope": "43Ca", "quadrupole_coupling_size_MHz": 0.564, "highest_NQR_line_MHz": 0.116}, "Ca3": {"Vzz_1e21_V_per_m2": -0.28, "asymmetry": 0.8, "Vzz_axis": "along a", "isotope": "43Ca", "quadrupole_coupling_size_MHz": 0.275, "highest_NQR_line_MHz": 0.055}, "Ca4": {"Vzz_1e21_V_per_m2": -0.28, "asymmetry": 0.75, "Vzz_axis": "at 34° to its shortest bond (to Ag)", "isotope": "43Ca", "quadrupole_coupling_size_MHz": 0.278, "highest_NQR_line_MHz": 0.056}, "Ag1": {"Vzz_1e21_V_per_m2": 14.3, "asymmetry": 0.02}, "Ag2": {"Vzz_1e21_V_per_m2": 12.7, "asymmetry": 0.0}, "Ag3": {"Vzz_1e21_V_per_m2": 2.36, "asymmetry": 0.14}, "Sn1": {"Vzz_1e21_V_per_m2": 19.5, "asymmetry": 0.02}, "Sn2": {"Vzz_1e21_V_per_m2": 2.05, "asymmetry": 0.63}, "Sn3": {"Vzz_1e21_V_per_m2": 15.0, "asymmetry": 0.01}}}, "ground_state": {"method": "r²SCAN", "program": "dft", "energy_above_hull_meV_per_atom": 0, "magnetic_order": "none"}, "notes_on_the_results": {"notes": ["At Ag1, Ag2, Ag3, Sn1, Sn2 and Sn3, a coarser mesh of k-points may change the gradient by up to a quarter, or by 0.04 × 10²¹ V/m² where it is small.", "Where the asymmetry is near 1, Vzz's sign and axis say little."]}, "run_times": {"this_property": ["r²SCAN single point with electric field gradients, 2 runs (18 atoms): 57 s (240 k-points) and 1.8 min (480 k-points) on 16 vCPUs (Intel Xeon)."]}}